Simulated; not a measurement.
{"formula": "Ag2AuSnSe4", "space_group": "I-42m", "property": "Bader charges", "method": {"name": "r²SCAN+rVV10, with Bader's analysis of the density", "program": "our DFT code", "known_error": "In our tests on over 100 crystals, our DFT code's and VASP's mean charges of an element differed by 0.01 e in the median, and by about 0.3 e at most, in perchlorates, where our DFT code's match a calculation with all the electrons."}, "notes": ["A Bader charge is not an oxidation state: in a salt it's usually smaller, and in an alloy it also counts how the atoms share the space.", "Our own script averages the atoms' charges, and gives any maximum of the density on a bond between two like atoms of a non-metal or metalloid to those atoms.", "Electrons between the atoms, as in an electride, count as an atom's unless the density has a maximum there.", "The values leave out spin–orbit coupling."], "values": {"mean_charges_e": {"Ag": 0.33, "Au": 0.08, "Sn": 1.22, "Se": -0.49}, "mean_basin_volumes_Å3": {"Ag": 22.9, "Au": 26.6, "Sn": 22.2, "Se": 29.3}}, "structure": {"cell": {"a": 5.939, "c": 12.025}, "sites": [["Ag", "4d", 0, 0.5, 0.25], ["Au", "2a", 0, 0, 0], ["Sn", "2b", 0, 0, 0.5], ["Se", "8i", 0.2498, 0.2498, 0.1232]], "relaxed_in": "r²SCAN+rVV10", "starting_structure": "a calculated one from the Alexandria database"}, "ground_state": {"method": "r²SCAN+rVV10", "program": "our DFT code", "energy_above_hull_meV_per_atom": 104, "magnetic_order": "none"}, "run_times": {"this_property": ["Our DFT code, r²SCAN+rVV10 single point with Bader charges (8 atoms, 392 k-points): 40 s on 4 vCPUs (AMD EPYC)."]}}